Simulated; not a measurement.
{"formula": "Zr2MoRu5B2", "space_group": "P4/mbm", "property": "plasma frequency and Fermi velocity", "method": {"name": "r²SCAN", "program": "The DFT code and BoltzTraP2 26.3.1", "known_error": "In our tests on 28 metals, its plasma frequencies missed the measured ones by 13% in the median and were mostly too high, most of all in the magnets Fe and FeSn, at 1.7 and 2.6 times the measured."}, "notes": ["BoltzTraP2 interpolated the bands from 210 irreducible k-points. The sums over the Fermi surface are at 300 K, without spin–orbit coupling. The plasma frequency is Drude's, unscreened. All electrons are taken to have one mean free path λ, which isn't calculated. Correlations that make electrons heavier are left out."], "values": {"plasma_frequency_eV": 2.54, "rms_fermi_velocity_1e5_m_per_s": 3.48, "resistivity_times_mean_free_path_1e-16_ohm_m2": 29.8, "lowest_plasma_frequency_eV": 2.22, "highest_plasma_frequency_eV": 3.08, "resistivity_times_mean_free_path_along_best_axis_1e-16_ohm_m2": 20.2, "resistivity_times_mean_free_path_along_worst_axis_1e-16_ohm_m2": 39.1}, "structure": {"cell": {"a": 9.42, "c": 3.065}, "sites": [["Zr", "4g", 0.1759, 0.6759, 0], ["Mo", "2a", 0, 0, 0], ["Ru", "2c", 0, 0.5, 0.5], ["Ru", "8j", 0.0708, 0.2165, 0.5], ["B", "4g", 0.3788, 0.8788, 0]], "relaxed_in": "r²SCAN", "starting_structure": "a calculated one from the Alexandria database"}, "ground_state": {"method": "r²SCAN", "program": "dft", "energy_above_hull_meV_per_atom": 0, "magnetic_order": "none"}, "notes_on_the_results": {"notes": ["The plasma frequency is 2.22 eV in the ab plane and 3.08 along c, with a root mean square of 2.54. On their own k-mesh, these sums have 0.28 states per eV and atom at the Fermi level.", "The resistivity times λ is 39.1 × 10⁻¹⁶ Ω m² in the ab plane and 20.2 along c, with a harmonic mean of 29.8."]}, "run_times": {"this_property": ["r²SCAN single point with band energies, 5 runs (20 atoms, 162 k-points): from 10 s (bands at 45 k-points) to 85 s (bands at 320 k-points) on 16 vCPUs, summing to 2.8 min.", "BoltzTraP2, band interpolation and Boltzmann transport, 3 runs (20 atoms): from 3 s (13 bands, 45 irreducible k-points) to 5 s (14 bands, 210 irreducible k-points) on 4 vCPUs (AMD EPYC), summing to 11 s.", "Together these used 45 vCPU-minutes."]}}